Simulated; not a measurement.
{"formula": "Sc3Si5", "space_group": "Fdd2", "property": "electron–phonon coupling and superconductivity", "method": {"name": "Harmonic phonons and their coupling to the electrons by linear response in r²SCAN, without spin–orbit coupling, and then the isotropic Eliashberg equations, with an assumed μ* of 0.13, the conventional value (arXiv:cond-mat/9604124), which we take at the phonons' root mean square energy", "program": "dft", "known_error": "In our tests on 39 superconductors it gave 0.3 to 5.5 times the measured transition temperature, and typically 1.3 times, on 20 its λ was typically 1.5 times the value inferred from experiment, and a few metals that hardly superconduct, or don't, got transitions of up to 12 K."}, "notes": ["The mesh of phonons stands for a supercell 11 Å wide. The electrons' smearing of 0.4 eV, with which the phonons were calculated, can hide a weak charge-density wave. For the sums over the Fermi surface, the phonons and their coupling were interpolated onto a much denser mesh.", "A transition temperature of zero means that none was found down to 0.1 K.", "Our own script gets the gap at 0 K, which is Δ and not 2Δ, from the isotropic transition by Mitrović's fit, the coherence length from that gap, and the penetration depth from λ and the plasma energy, as means over directions for a crystal without defects."], "caution": "Some of these results are doubtful; see the notes after them.", "values": {"electron_phonon_coupling_lambda": 0.36, "lambda_by_the_element_that_moves": {"Sc": 0.14, "Si": 0.23}, "three_lowest_branches_share_of_lambda_percent": 16, "most_strongly_coupled_share_of_the_zone_that_gives_half_of_lambda_percent": 47, "superconducting_temperature_K": 0.19, "superconducting_temperature_at_other_mu_star_K": {"0.10": 0.56, "0.16": 0}, "superconducting_temperature_anisotropic_K": 0.22, "superconducting_temperature_by_mcmillans_formula_K": 0.22, "superconducting_temperature_by_allen_and_dynes_formula_K": 0.22, "superconducting_gap_meV": 0.029, "london_penetration_depth_nm": 71, "coherence_length_nm": 2400, "sommerfeld_coefficient_with_phonon_enhancement_mJ_per_K2_per_mol_of_formula_units": 8.7, "states_of_both_spins_at_fermi_level_per_eV_per_atom": 0.34, "plasma_energy_eV": 3.2, "root_mean_square_fermi_speed_1e6_m_per_s": 0.45, "coupling_weighted_logarithmic_mean_phonon_energy_meV": 24, "coupling_weighted_root_mean_square_phonon_energy_meV": 30, "lambda_times_mean_square_phonon_energy_meV2": 320, "phonon_energy_below_which_half_of_lambda_lies_meV": 25, "highest_phonon_energy_meV": 53}, "structure": {"cell": {"a": 5.33, "b": 15.997, "c": 12.754}, "sites": [["Sc", "8a", 0, 0, 0], ["Sc", "16b", 0.0137, 0.1691, 0.5058], ["Si", "8a", 0, 0, 0.448], ["Si", "16b", 0.0001, 0.1644, 0.0871], ["Si", "16b", 0.055, 0.183, 0.9036]], "relaxed_in": "r²SCAN", "starting_structure": "a calculated one from the Alexandria database"}, "ground_state": {"method": "r²SCAN", "program": "dft", "energy_above_hull_meV_per_atom": 31, "magnetic_order": "none"}, "notes_on_the_results": {"notes": ["The anisotropic transition temperature is from equations that let the gap vary over the Fermi surface, and follow the density of states away from the Fermi level. At a quarter of that temperature, the middle 90% of the states at the Fermi level have gaps of 0.024 to 0.040 meV, a spread of 49% of their mean. With a transition under 1 K, that spread is unsure, and isn't among the values.", "With an eighth of the points on the mesh for the Fermi surface, λ comes out 1% lower, and the transition within 0.1 K. The full mesh's density of states is within 3% of the converged one. The phonons' own mesh wasn't refined. The phonons were calculated directly at none of the wavevectors that would double the primitive cell, so an instability there could be missed."]}, "run_times": {"this_property": ["r²SCAN single point (16 atoms, 45 k-points): 10 s on 4 vCPUs (AMD EPYC).", "r²SCAN single point (16 atoms, 320 k-points): 6 s on 16 vCPUs (AMD EPYC).", "r²SCAN relaxation (16 atoms, 160 k-points, 2 steps): 11 s on 16 vCPUs (AMD EPYC).", "r²SCAN DFPT electron–phonon coupling with its ground state, Boltzmann resistivity and Eliashberg equations (16 atoms, 243 k-points, 9-point q-mesh, 4,608-point fine k- and q-mesh): 2.4 h on 60 vCPUs (Intel Xeon).", "Together these used 142 vCPU-hours."]}}